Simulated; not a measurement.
{"property": "XPS core-level shifts at a defect", "host": "silicon", "formula": "Si", "space_group": "Fd-3m", "defect": "Pt on a site of Si next to S on a site of Si", "symbol": "Pt_Si–S_Si(-2)", "charge": -2, "series": ["Core-level shifts of S in silicon", "Core-level shifts of the host's atoms around a guest on a site of Si next to S on a site of Si in silicon"], "method": "Every value is calculated by DFT, and not measured, in the plane-wave PAW program VASP 6.6.1. The cell has 216 sites, on a lattice from r²SCAN in our DFT code, with one mean-value k-point, a cutoff of 320 eV and the PAW files Pt, S_GW and Si_GW. The start is the lowest state of this charge in an earlier search of many sites, shapes and spins, in r²SCAN and HSE06. Its relaxation is in the meta-GGA r²SCAN, as a closed shell. That state's bonds, charges and core levels are used to choose at most three atoms, within 5.5 Å of the defect. On that structure, r²SCAN, the screened hybrid HSE06 and the GGA PBEsol give each one's binding energy as the difference of two total energies (ΔSCF), without and with a whole core hole. Its electron leaves the cell, the valence electrons relax, and the atoms and the other core electrons are held. The hole has no spin, and there is no spin–orbit coupling. Such an energy holds a constant of the PAW file, so only its shift is given, from a reference in the same supercell. Our own code aligns each cell with the perfect one by its far atoms' core levels, and takes out the potential of a charged defect's images, as Kumagai and Oba's point charges (Phys. Rev. B 89, 195205) in the crystal's calculated static permittivity. The warm-ups start from neutral atoms' density, which in a charged cell draws a harmless warning from VASP's mixer (BRMIX).", "definitions": "A positive shift is to a higher binding energy. It's that between two peaks of one sample, with one Fermi level, in the limit of few defects. A defect that moves the Fermi level also moves all the peaks together, which isn't counted. A charged defect's own potential is counted, with no screening by free carriers or by a nearby defect of the other sign. The initial-state part is from the Kohn–Sham core level in the ground state, and the screening part is the rest, which is negative where the electrons screen the hole better than at the reference. The final state is the one that an SCF with a closed shell reached, and there are no satellites, widths or intensities. Few atoms lie beside a dilute defect, so a shift doesn't show that its peak could be seen. A small v is a vacancy.", "lab_check": "This method missed its lab check, whose mark was a mean miss of 25%. On 36 shifts of a host's atom with one or two known bonds changed, r²SCAN's mean miss was 0.63 eV, or 56% of the measured shifts' mean size (59% in HSE06 and 52% in PBEsol). Of the 34 that were measured at 0.3 eV or more, it gave 33 the right sign and 1 almost no shift, but it gave the smaller shift of Si–H in silicon the wrong sign. All are lines of O, C, Si, Ge or As, so no metal's line was checked, and none was measured at a lone defect in a bulk crystal. They are of the same bond at a surface, at an interface or in a film, where its strain, screening and charge differ. Our shift was too large in 13 of the 14 where our defect was charged (mostly O–H), and too small in 15 of the 22 where it was neutral. On 6 shifts between two forms of a guest, mostly in heavily doped or implanted samples, r²SCAN's mean miss was 2.55 eV (89%), with every sign right. Most of that miss is from two shifts in SiO₂ between forms of opposite charge, which it made about 2.5 times too large.", "known_error": "In our tests in r²SCAN, a cell about twice as large moved 35 shifts at 16 charged defects by a mean 0.02 eV (1.5% of their mean size) and at most 0.08, and 12 shifts at 6 neutral ones by a mean 0.04 eV (6%) and at most 0.15, at a deep defect in silicon. A cutoff of 600 eV with harder PAW files for the light elements moved 20 shifts by a mean 0.01 eV (0.7%). Like atoms' core levels in the perfect cells differ by up to 0.04 eV, and mostly by under 0.01, so a shift of under 0.1 eV means little. Searching 61 defects again, with three times the random moves, found a lower state at 7 of their 183 stable charges (4%).", "notes": ["Of the reference Pt_Si(0): In the search for starts, another spin was too close to this closed shell to tell which is lower.", "With one k-point, atoms that should be alike beside a deep defect in silicon can differ in their places and shifts, and the most shifted of them is the one given. ", "In our tests on a few gas molecules, the frozen core of this PAW file for S made S 2p shifts about 6% larger than all-electron ΔSCF's in PySCF.", "In our tests on a few gas molecules, the frozen core of this PAW file for Si made Si 2p shifts about 10% larger than all-electron ΔSCF's in PySCF with bonds to F or Cl, and about 20% with bonds to O."], "lines": [{"line": "S 2p", "atom": "S1", "which": "the defect's own S", "neighbours_in_r²SCAN": "2 Si at 2.10 to 2.11 Å", "against": "the line of S_Si(0) in the same crystal", "note": "With the hole in the reference the far atoms feel only part of the charge that they do of a hole in the perfect crystal (66% in r²SCAN, 72% in HSE06 and 73% in PBEsol). So some charge may have fallen towards that hole, or another final state may lie close by, and this shift is less sure.", "shift_eV": {"r²SCAN": -1.83, "HSE06": -1.84, "PBEsol": -1.66}, "agreement_between_methods": "The three methods agree on the sign. They span 0.18 eV, or 10% of their mean size.", "parts_in_r²SCAN_eV": {"initial_state": -2.24, "screening": 0.41}, "alignment_and_images_included_in_r²SCAN_eV": -0.43, "reference_sites_in_r²SCAN": [{"neighbours": "4 Si at 2.39 to 2.49 Å"}]}, {"line": "Pt 4f", "atom": "Pt2", "which": "the defect's own Pt", "neighbours_in_r²SCAN": "6 Si at 2.41 to 2.75 Å", "against": "the line of Pt_Si(0) in the same crystal", "no_value": {"r²SCAN": "Its reference gave no value. With the core hole, the far atoms feel about half of the usual charge or less, by a rough test of ours. So unless a filled defect level is only polarised, the valence band may have given the defect much of an electron, leaving a hole spread over the cell, whose energy this cell can't give."}}, {"line": "Si 2p", "atom": "Si5", "which": "the Si whose bonds the defect changes most, or one of several such, which is on or near a site of its own, 2.1 Å from the nearest part of the defect", "neighbours_in_r²SCAN": "1 S at 2.10 Å, 2 Si at 2.34 to 2.35 Å and 1 Pt at 2.41 Å", "against": "the line of Si in the perfect crystal", "shift_eV": {"r²SCAN": -0.39, "HSE06": -0.39, "PBEsol": -0.37}, "agreement_between_methods": "The three methods agree on the sign. They span 0.02 eV, or 5% of their mean size.", "parts_in_r²SCAN_eV": {"initial_state": -0.37, "screening": -0.02}, "alignment_and_images_included_in_r²SCAN_eV": -0.42, "reference_sites_in_r²SCAN": [{"neighbours": "4 Si at 2.36 Å"}]}], "structure_in_r²SCAN": {"shape": "One S lies between the sites, with 2 Si at 2.10 to 2.11 Å. One Pt lies 0.91 Å from a 4-fold site of Si, with 6 Si at 2.41 to 2.75 Å. A 4-fold site of Si is empty, 2.12 Å from the S and 1.45 Å from the Pt. Those two atoms are 3.41 Å apart. Of the host's other atoms, these have drawn apart: Si–Si from 2.36 to 3.74 Å.", "largest_force_eV_per_Å": 0.03, "triplet_above_the_closed_shell_at_this_structure_and_k_point_eV": 1.11, "nearest_and_most_shifted_atoms": {"columns": "atom, x, y and z (Å from the defect's middle), and initial-state shift (eV; Pt 4f, S 2p and Si 2p) from its own site in the perfect crystal, or for one of the defect's own atoms from its reference", "rows": ["S1 1.368 1.179 0.308 -2.24", "Pt2 -1.102 -1.003 -0.579 -0.36", "Si3 -1.622 0.855 1.304 -0.32", "Si4 0.789 -1.541 1.341 -0.34", "Si5 0.468 0.585 -1.497 -0.37", "Si6 2.709 2.797 0.523 -0.29", "Si7 -2.781 -0.212 -2.221 -0.33", "Si8 -0.306 -2.689 -2.224 -0.35", "Si9 -2.764 -2.675 0.245 -0.55", "Si10 3.901 1.201 1.760 -0.50", "Si11 2.318 -0.252 2.836 -0.37", "Si12 1.095 3.981 1.721 -0.53", "Si13 -0.320 2.378 2.794 -0.33", "Si14 2.383 -0.258 -2.572 -0.70", "Si15 -0.353 2.511 -2.540 -0.68", "Si16 2.401 -2.898 0.277 -0.65", "Si17 -2.989 -0.178 2.942 -0.69", "Si18 -0.268 -2.912 2.953 -0.72", "Si19 -4.335 -1.568 1.626 -0.70", "Si20 -1.658 -4.246 1.626 -0.70", "Si21 -1.722 1.160 -3.854 -0.66", "Si22 1.062 -1.649 -3.873 -0.71"]}, "references": {"Pt_Si(0)": "One Pt lies on a 4-fold site of Si, with 4 Si at 2.33 to 2.35 Å.", "S_Si(0)": "One S lies on a 4-fold site of Si, with 4 Si at 2.39 to 2.49 Å."}, "primitive_cell_Å": ["0.0000 2.7221 -2.7221", "-2.7221 -2.7221 0.0000", "0.0000 2.7221 2.7221"], "supercell_matrix": [[-3, -6, -3], [-3, 0, 3], [-3, 0, -3]], "nearest_image_Å": 16.3}, "run_times": ["r²SCAN relaxation in VASP, with core levels and a triplet's single point, 3 runs (216 atoms): 613 to 768 s each on 16 vCPUs (AMD EPYC, Intel Xeon).", "r²SCAN relaxation of the perfect cell in VASP, with core levels and Bader charges (216 atoms): 466 s on 16 vCPUs (AMD EPYC).", "r²SCAN single point in VASP, and its Bader charges in critic2 (216 atoms): 447 s on 16 vCPUs (Intel Xeon).", "r²SCAN single points without a core hole and with each, in VASP, from a semilocal warm-up, 4 runs (216 atoms): 386 to 4,108 s each on 16 vCPUs (AMD EPYC, Intel Xeon).", "HSE06 single point without a core hole, in VASP, from a semilocal warm-up, 3 runs (216 atoms): 1,220 to 1,442 s each on 16 vCPUs (AMD EPYC).", "HSE06 single point with a core hole, in VASP, from a semilocal warm-up, 4 runs (216 atoms): 796 to 1,665 s each on 16 vCPUs (AMD EPYC).", "PBEsol single points without a core hole and with each, in VASP, from a semilocal warm-up, 3 runs (216 atoms): 215 to 952 s each on 16 vCPUs (AMD EPYC, Intel Xeon).", "PBEsol single point without a core hole, in VASP, from a semilocal warm-up (216 atoms): 156 s on 16 vCPUs (AMD EPYC)."]}